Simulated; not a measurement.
{"subject": "A step of wet etching: the Ge–H bond of GeH₃–H, attacked in water by peracetic acid with HF, as an oxidant, with 3 further water molecules", "context": "The molecule can be a dissolved product of etching. The etchant is met in mixtures of HF, H₂O₂ and acetic acid. Clusters and etchants are crossed systematically, so this needn't be a workable etch, and one step's rate isn't a film's etch rate.", "cluster_smiles": "[GeH3:1][H:2]", "etchant_smiles": "[OH:3][O:4]C(C)=O.F", "numbered_atoms": "1 is the centre, 2 leaves it, and 3 or an atom like it attacks, and parts from 4. Protons on N, O, S and halogens are free to move, so the names are of the starting forms.", "total_charge": 0, "method": {"search": "A learned potential (OrbMol-v2), with a correction for the solvent that we fitted to DFT, searched at random for the complexes, intermediates and saddles, with protons passing directly or by way of the other molecules. It kept only paths on which the named etchant breaks the named bond, though a water may bind the centre too, and which leave the cluster's other bonds whole. So an attack by another of the molecules, on another bond or on a capping group may be faster. Most of that search ran on a quicker network that we taught to copy the potential, which then refined the lowest. All structures are closed shells, so no path by way of radicals, or of the solid's own electrons and holes, was searched.", "structures_and_vibrations": "B3LYP-D4 in PySCF, in a C-PCM continuum of water with SMD's radii (but at least 2 Å for metals), then converged the lowest candidates, followed each saddle downhill to both its ends by relaxations in short steps, and gave the vibrations, by differences of its forces. Its basis is def2-SVP on H to F, and def2-TZVP on heavier atoms without the main groups' f functions, with diffuse functions on N, chalcogens and halogens. Every structure, vibration and energy here is from DFT or beyond. ", "energies": "Final energies are single points by PySCF, in the def2-TZVPD basis with density fitting, in SMD's continuum of water at 25 °C, with SMD18's radii for Br and I and at least 2 Å for each metal. Elements past Kr have def2's scalar-relativistic core potentials, and there is no other relativity, no spin–orbit coupling and no counterpoise correction. The second continuum is C-PCM, with 1.2 times the van der Waals radii (1.32 Å for H, and at least 2.4 Å for metals) and no surface tensions. The values in a vacuum are on the same structures. There most ions with two or more negative charges don't bind their last electrons, which only the basis holds in. CCSD(T) is a composite estimate of its basis limit in a vacuum, with ωB97M-V's solvation energy added: Hartree–Fock in quadruple zeta, MP2's correlation extrapolated from triple and quadruple zeta (both by PySCF), and Psi4's DLPNO-CCSD(T) less its local MP2 in triple zeta, with its normal cut-offs, but for a tight one on pairs and looser ones on triples. The bases are jun-cc-pV(n+d)Z for H, B to F and Al to Cl, cc-pwCVnZ for the d block, and aug-cc-pwCVnZ less its highest diffuse shell for the heavier p block, with core potentials from Cu on. The d block's outer cores and the heavier p block's d shells are correlated, and other cores are frozen. On 14 small reactions of ours, the local approximation was 0.014 eV (0.6% of their mean size) from canonical CCSD(T) on average, and at most 0.04 eV (3%), and bound every complex a little too weakly.", "charges_and_bond_orders": "Charges, Wiberg's bond orders (both in intrinsic atomic orbitals) and frontier levels are ωB97M-V's in SMD. Atoms are numbered by their lines in that point's own structure, and angles are in degrees.", "free_energies": "A free energy adds to each method's energy the zero-point and thermal terms of a rigid rotor and harmonic oscillator, with Grimme's free-rotor entropy for soft modes, at 1 mol/L. Each state is the lowest arrangement that was found for it, with no symmetry number or entropy of conformers, so values are for one bond. Changes of conformer and of hydrogen bonds, the moves of protons away from an intermediate's centre or within the reactants' and products' complexes, and a metal's uptake of water are all taken to be fast.", "barriers_and_rates": "The barrier is the largest rise in free energy along the path, from the separate reactants, their complex, or any intermediate that is reached before that rise's top. B3LYP-D4, with estimated thermal terms, judges which minima off the path are so reached. But where such a minimum seemed deep enough to raise the barrier, and its way in lay within about 30 kJ/mol of that top, ωB97M-V at 25 °C settles it for all methods. Every method's barrier is along the path that is lowest by ωB97M-V, which needn't be its own lowest. Rates are Eyring's, with no tunnelling or recrossing. The continuum is that of pure water at 25 °C at every temperature, which is a rough stand-in for a hot or concentrated bath, and its own entropy is counted in the energy. Bringing molecules together costs a gas's entropy here, so a barrier from the separate reactants probably grows too fast with temperature, by roughly 15 kJ/mol in 100 K, and these rates give no reliable activation energy."}, "known_errors": "These calculations missed their check against measurements, in every method. On 31 measured rates of molecules in water, ωB97M-V's barriers are 13 kJ/mol (17%) off on average, which is over a hundredfold in rate. It orders 49 of 53 clearly different pairs of molecules' rates rightly, but its differences are about as far off as the measured ones are large. Against 19 etch rates of Si, Ge and their compounds, each taken as one site's barrier, it's 27 kJ/mol (30%) off, and orders only 16 of 21 clear pairs rightly, so it doesn't predict selectivities. Its 22 activation energies are 30 kJ/mol (51%) too low on average. No molecule tested an oxidation, fluoride's attack on Si, or any bond of Si or Ge but Si–O, and nothing tested HfO₂, ZrO₂, a low-k film or any III–V compound but AlN. For bonds of Ge, ωB97M-V rightly makes SiGe slower than Si in TMAH, but with a barrier 40 kJ/mol (46%) too high. That of Ge in H₂O₂ is 57 (83%) too high, which wrongly makes it slower than Si there, though it really etches far faster. In our oxidations by peroxides, ωB97M-V is on average 14 kJ/mol (about 12% of the barrier) above CCSD(T) at 100 highest saddles whose O–O is over 1.7 Å, by up to 49, but on average level with it at 292 shorter ones. So a barrier with a long O–O is probably too high, and its choice between two mechanisms with unlike O–O lengths is unreliable. The products' complex is the lowest oxidised form that was found, which may lie further steps beyond the last saddle. In our own tests, three new searches in place of the one, with an earlier and less thorough way of following them up, moved 102 barriers by 4 kJ/mol (6%) on average, 13 of them by over 10, and by at most 26. Converging and vibrating the structures again in a triple-zeta basis on every atom moved 21 smaller cases' barriers by 1.2 kJ/mol (1.4%) on average, and by at most 4. The forces leave out the grid's response. Adding it, on a finer grid, moved 34 structures' free energies by 0.3 kJ/mol on average (0.4% of a typical barrier), and by at most 3.", "separate_reactants": {"about": "The zero of every level is the cluster alone at 1 mol/L, and the etchant together with its waters at 1 mol/L, each in the continuum. That leaves out the coming together of C₂H₄O₃ and HF from a dilute bath, whose free energy is +7 kJ/mol by ωB97M-V at 1 mol/L, from three waters round each.", "cluster": {"centre": "Ge1", "centre's_charge": 0.4, "centre's_neighbours": [{"atoms": "Ge1–H2", "group": "H, which leaves", "length_ang": 1.539, "bond_order": 0.97, "charge": -0.1}, {"atoms": "Ge1–H3", "group": "H", "length_ang": 1.539, "bond_order": 0.97, "charge": -0.1, "angle_from_the_leaving_atom": 110}, {"atoms": "Ge1–H4", "group": "H", "length_ang": 1.539, "bond_order": 0.97, "charge": -0.1, "angle_from_the_leaving_atom": 109}, {"atoms": "Ge1–H5", "group": "H", "length_ang": 1.539, "bond_order": 0.97, "charge": -0.1, "angle_from_the_leaving_atom": 109}], "highest_filled_eV": -11.562, "lowest_empty_eV": 1.465}, "etchant_with_its_waters": {"molecules": "C₂H₄O₃ + HF + 3 H₂O", "highest_filled_eV": -11.069}}, "mechanism": "oxidation in one step", "lowest_path_found": [{"point": "the reactants' complex", "molecules": "C₂H₄O₃ + GeH₄ + HF + 3 H₂O", "free_energy_at_25_C_kJ_per_mol": {"ωB97M-V": 22.6, "PBE0-D3(BJ)": 20.5, "r²SCAN-D4": 22.6, "LC-ωPBE-D3(BJ)": 20.9, "ωB97M-V in C-PCM": 28.1}, "energy_without_thermal_terms_by_ωB97M-V_kJ_per_mol": -14.3, "centre": "Ge1", "centre's_charge": 0.39, "centre's_neighbours": [{"atoms": "Ge1–H2", "group": "H, which leaves", "length_ang": 1.539, "bond_order": 0.97, "charge": -0.1}, {"atoms": "Ge1–H12", "group": "H", "length_ang": 1.537, "bond_order": 0.97, "charge": -0.1, "angle_from_the_leaving_atom": 110}, {"atoms": "Ge1–H13", "group": "H", "length_ang": 1.538, "bond_order": 0.97, "charge": -0.1, "angle_from_the_leaving_atom": 109}, {"atoms": "Ge1–H14", "group": "H", "length_ang": 1.539, "bond_order": 0.97, "charge": -0.09, "angle_from_the_leaving_atom": 109}], "imaginary_modes_counted_as_real_per_cm": ["31i"]}, {"point": "saddle 1", "what": "Between the two ends of its descents, Ge1–O3 forms, H2–O4 forms, Ge1–H2 breaks, O3–O4 breaks and H19 moves from O9 to F8.", "unstable_mode_per_cm": "811i", "that_mode_mostly_changes": ["Ge1–H2", "O3–O4"], "free_energy_at_25_C_kJ_per_mol": {"ωB97M-V": 136.3, "PBE0-D3(BJ)": 104.4, "r²SCAN-D4": 70.3, "LC-ωPBE-D3(BJ)": 156.0, "ωB97M-V in C-PCM": 147.2}, "energy_without_thermal_terms_by_ωB97M-V_kJ_per_mol": 102.3, "centre": "Ge1", "centre's_charge": 0.48, "centre's_neighbours": [{"atoms": "Ge1–H2", "group": "H, which leaves", "length_ang": 1.64, "bond_order": 0.65, "charge": 0.01}, {"atoms": "Ge1–O3", "group": "OH(O)", "length_ang": 2.992, "bond_order": 0.12, "charge": -0.42, "hydrogen_bonds_accepted": 0, "angle_from_the_leaving_atom": 7}, {"atoms": "Ge1–H12", "group": "H", "length_ang": 1.536, "bond_order": 0.96, "charge": -0.07, "angle_from_the_leaving_atom": 105}, {"atoms": "Ge1–H13", "group": "H", "length_ang": 1.536, "bond_order": 0.96, "charge": -0.08, "angle_from_the_leaving_atom": 106}, {"atoms": "Ge1–H14", "group": "H", "length_ang": 1.533, "bond_order": 0.97, "charge": -0.08, "angle_from_the_leaving_atom": 107}], "other_changing_bonds": [{"atoms": "O3–O4", "length_ang": 1.747, "bond_order": 0.61}, {"atoms": "F8–H19", "length_ang": 1.107, "bond_order": 0.44}, {"atoms": "O9–H19", "length_ang": 1.251, "bond_order": 0.39}]}, {"point": "the products' complex", "molecules": "C₂H₄O₂ + GeH₅OF + 3 H₂O", "free_energy_at_25_C_kJ_per_mol": {"ωB97M-V": -360.8, "PBE0-D3(BJ)": -352.6, "r²SCAN-D4": -347.5, "LC-ωPBE-D3(BJ)": -359.7, "ωB97M-V in C-PCM": -353.2}, "energy_without_thermal_terms_by_ωB97M-V_kJ_per_mol": -421.8, "centre": "Ge1", "centre's_charge": 0.84, "centre's_neighbours": [{"atoms": "Ge1–H2", "group": "H(O), which leaves", "length_ang": 2.86, "bond_order": 0, "charge": 0.42}, {"atoms": "Ge1–O3", "group": "OH₂", "length_ang": 2.347, "bond_order": 0.23, "charge": -0.74, "hydrogen_bonds_accepted": 0}, {"atoms": "Ge1–F8", "group": "F", "length_ang": 1.9, "bond_order": 0.46, "charge": -0.63, "hydrogen_bonds_accepted": 1}, {"atoms": "Ge1–H12", "group": "H", "length_ang": 1.526, "bond_order": 0.94, "charge": -0.11}, {"atoms": "Ge1–H13", "group": "H", "length_ang": 1.525, "bond_order": 0.94, "charge": -0.1}, {"atoms": "Ge1–H14", "group": "H", "length_ang": 1.527, "bond_order": 0.94, "charge": -0.1}]}], "barrier": {"at_25_C_kJ_per_mol": {"ωB97M-V": 136.3, "PBE0-D3(BJ)": 104.4, "r²SCAN-D4": 70.3, "LC-ωPBE-D3(BJ)": 156.0, "ωB97M-V in C-PCM": 147.2}, "range_over_the_methods_kJ_per_mol": 85.7, "that_range_as_percent_of_ωB97M-V's_barrier": 63, "by_ωB97M-V_it_runs": "from the separate reactants to saddle 1", "its_parts_by_ωB97M-V_kJ_per_mol": {"energy_in_a_vacuum": 104.6, "the_continuum": -2.3, "zero_point_energy": -6.0, "thermal_enthalpy": 1.3, "minus_T_times_entropy": 38.7}, "the_same_rise_by_the_structures'_B3LYP-D4_kJ_per_mol": 96.2}, "rates": [{"celsius": 25, "barrier_by_ωB97M-V_kJ_per_mol": 136.3, "log10_of_the_rate_per_second_with_1_mol_per_L_of_etchant_with_its_parts_together": {"ωB97M-V": -11.1, "PBE0-D3(BJ)": -5.5, "r²SCAN-D4": 0.5, "LC-ωPBE-D3(BJ)": -14.5, "ωB97M-V in C-PCM": -13.0}}, {"celsius": 80, "barrier_by_ωB97M-V_kJ_per_mol": 143.9, "log10_of_the_rate_per_second_with_1_mol_per_L_of_etchant_with_its_parts_together": {"ωB97M-V": -8.4, "PBE0-D3(BJ)": -3.7, "r²SCAN-D4": 1.4, "LC-ωPBE-D3(BJ)": -11.3, "ωB97M-V in C-PCM": -10.0}}], "net_reaction": {"about": "That bond's reaction with the neutral reagent, between separate molecules in the continuum with no explicit water, each at 1 mol/L but for water, which is pure. The path's own products may differ from these, as by taking up water. Against eight measured equilibria, ωB97M-V's net reactions are 28 kJ/mol (109%) too favourable for the four in which HF replaces a borate's OH, and 6 (47%) off on average for the rest.", "smiles": "CC(=O)OO + [GeH4] >> CC(=O)O + [OH][GeH3]", "free_energy_at_25_C_kJ_per_mol": {"ωB97M-V": -359.3, "PBE0-D3(BJ)": -352.1, "r²SCAN-D4": -344.9, "LC-ωPBE-D3(BJ)": -361.1, "CCSD(T)": -366.3, "ωB97M-V in C-PCM": -349.6}, "energy_without_thermal_terms_by_ωB97M-V_kJ_per_mol": -366.9}, "starts_in_the_search": 7639, "doubts": ["Some of these results are doubtful; see the notes after them."], "series": ["Ge–H, with H or SiH₃ on the centre, in which what changes is the number of SiH₃ groups on the centre", "Ge–H, with H or GeH₃ on the centre, in which what changes is the number of GeH₃ groups on the centre", "GeH₃–H with each etchant"], "structures_ang": {"the separate cluster": ["Ge 0.000 0.000 -0.001", "H 1.130 0.026 -1.045", "H -1.244 -0.674 -0.605", "H -0.348 1.440 0.415", "H 0.462 -0.792 1.236"], "the reactants' complex": ["Ge 2.204 0.516 2.453", "H 2.619 -0.874 1.938", "O 0.054 0.763 -1.420", "O -0.566 1.667 -0.507", "C -1.067 1.075 0.603", "C -1.589 2.105 1.554", "O -1.070 -0.125 0.787", "F -1.413 -2.852 -2.304", "O 2.188 -1.106 -1.151", "O -0.067 -2.408 -0.387", "O -1.921 -0.228 -2.785", "H 1.855 1.422 1.262", "H 0.979 0.376 3.373", "H 3.372 1.133 3.244", "H -0.723 0.404 -1.974", "H -0.893 2.150 2.407", "H -1.662 3.097 1.091", "H -2.569 1.777 1.927", "H -0.807 -2.676 -1.461", "H 1.631 -0.302 -1.165", "H 2.762 -0.993 -0.377", "H 0.827 -2.093 -0.683", "H -0.458 -1.603 0.028", "H -1.808 -1.203 -2.720", "H -1.876 -0.024 -3.733"], "saddle 1": ["Ge -3.690 0.974 -0.281", "H -2.523 -0.159 -0.079", "O -1.465 -0.908 0.396", "O -0.187 -1.973 0.931", "C 0.896 -1.872 0.216", "C 1.978 -2.835 0.657", "O 1.071 -1.084 -0.718", "F -0.552 1.056 1.880", "O 0.722 2.279 0.318", "O -0.113 1.100 -1.939", "O 3.003 0.867 0.065", "H -4.985 0.177 -0.495", "H -3.274 1.776 -1.523", "H -3.717 1.827 0.993", "H -1.147 -0.166 0.996", "H 2.256 -3.454 -0.209", "H 1.660 -3.473 1.489", "H 2.857 -2.241 0.953", "H 0.058 1.645 1.168", "H 0.334 1.996 -0.559", "H 1.632 1.872 0.296", "H -1.075 1.064 -2.052", "H 0.135 0.236 -1.539", "H 2.527 0.111 -0.336", "H 3.600 1.187 -0.629"], "the products' complex": ["Ge -0.198 1.063 -1.998", "H -1.317 -1.352 -3.046", "O -1.686 -0.701 -2.428", "O 2.113 -0.056 1.101", "C 1.099 -0.886 1.121", "C 1.456 -2.320 0.870", "O -0.068 -0.515 1.297", "F 0.954 2.523 -1.606", "O -0.941 1.972 2.136", "O -2.029 -1.922 -0.045", "O 1.534 2.458 1.033", "H 0.823 -0.034 -1.711", "H -1.249 1.402 -0.947", "H -0.467 1.437 -3.454", "H -1.841 -1.197 -1.578", "H 2.473 -2.544 1.216", "H 1.420 -2.484 -0.220", "H 0.723 -2.985 1.344", "H 1.365 2.587 0.072", "H -2.893 -1.727 0.349", "H -1.669 2.245 1.557", "H -1.373 -1.458 0.527", "H 1.836 0.935 1.126", "H -0.706 1.064 1.835", "H 0.640 2.496 1.449"]}, "notes_on_the_results": {"doubts": ["The structures' own method gives a barrier 40 kJ/mol lower, so ωB97M-V's own saddle may lie elsewhere."]}, "run_times": ["search by a learned potential (OrbMol-v2) plus a model of solvation (25 atoms): 591 s on 32 vCPUs (AMD EPYC).", "convergence of saddles, with the descents to their ends, by B3LYP-D4 in C-PCM water, in PySCF (25 atoms): 1,013 s on 8 vCPUs (AMD EPYC).", "relaxation of the lowest candidates by B3LYP-D4 in C-PCM water, in PySCF, 2 runs (25 atoms): 355 to 376 s each on 8 vCPUs (AMD EPYC, Intel Xeon).", "vibrations by B3LYP-D4 in C-PCM water, in PySCF, 4 runs (20 to 25 atoms): 291 to 742 s each on 16 vCPUs (AMD EPYC).", "search by a learned potential (OrbMol-v2) plus a model of solvation, 4 runs (5 to 9 atoms): 14 to 279 s each on 4 vCPUs (AMD EPYC).", "relaxation of the lowest candidates by B3LYP-D4 in C-PCM water, in PySCF, 5 runs (5 to 20 atoms): 22 to 468 s each on 4 vCPUs (AMD EPYC).", "vibrations by B3LYP-D4 in C-PCM water, in PySCF, 4 runs (5 to 9 atoms): 17 to 58 s each on 4 vCPUs (AMD EPYC).", "search by a learned potential (OrbMol-v2) plus a model of solvation (20 atoms): 1,059 s on 16 vCPUs (AMD EPYC).", "def2-TZVPD single points in PySCF, in four functionals in SMD water, and in ωB97M-V also in C-PCM and a vacuum, 8 runs (5 to 25 atoms): 25 to 1,036 s each on 4 vCPUs (AMD EPYC)."]}